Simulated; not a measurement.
{"formula": "Rb4Ac3PuS8", "space_group": "R-3m", "property": "orbital make-up of the electronic states", "method": {"name": "r²SCAN+rVV10, with Löwdin's projections of the states", "program": "our DFT code", "known_error": "In our tests on 61 crystals, our DFT code and VASP agreed within 0.05 eV on a centre and 1 point on a share nine times in ten, but another choice of orbitals often changes a share by 10 to 60% of itself, and typically moves a centre by 0.1 eV, or by 0.3 for an early metal's d and 0.7 for a metal's p."}, "notes": ["Our DFT code projects the states on free atoms' orbitals, made orthogonal by Löwdin's method, and our own script averages over energy, so counts and shares are approximate.", "A shell's centre is the mean energy of the middle 80% of its filled states, over all its element's atoms, and its marks are the means around their 10% and 90% points. Its count includes its share of the bonds, so a formally empty shell has one too.", "Energies are from the valence-band top, and states are counted down to −12 eV, or −17 for Rb 4p, Ac 6d, Pu 6d and S 3p. A shell may have gaps between its marks, so its centre is a mean and needn't be a level. Weight in a distant band can pull a mark far out, and the centre too.", "In reality the 5f states of Pu are much changed by spin–orbit coupling and by correlation, which are left out, so their figures are only a rough guide.", "The shares of the highest filled and the lowest empty state are means over any states that are degenerate with them. Those within 0.3 eV can differ, since a flatter band nearby can outweigh that state.", "The rest of the states lies in shells that aren't named, such as most elements' outer s, or in no orbital, as between the atoms. Most metals' empty p shells aren't projected on, so their neighbours' counts and shares take in part of that weight.", "The d shells of Ac and Pu are wide enough to take in part of the neighbours' states, so their weight in the filled states can be too high.", "The f shell of Ac is empty in the free atom, so its count is mixed in from other states, and its weight in the filled states depends much on the projection.", "These states are calculated without spin–orbit coupling, which would split Rb 4p.", "The remaining notes are on the crystal's structure and ground state.", "A partly filled 5f shell has several states in r²SCAN, and a calculation can end in one that is up to 0.1 eV per atom above the lowest, with another gap and another ranking of the magnetic orders.", "r²SCAN puts the filled 5f levels of plutonium too high and the empty ones too low, so the real gap may be much wider than r²SCAN's.", "With spin–orbit coupling a gap in r²SCAN+rVV10 is usually too narrow, so it needn't be nearer the real one than the gap without.", "r²SCAN+rVV10 can choose the wrong magnetic order, or give one to a crystal that really has none."], "caution": "The crystal's structure or ground state is in some doubt; see the notes after the results.", "structure": {"cell": {"a": 8.741, "c": 22.847}, "sites": [["Rb", "3a", 0, 0, 0], ["Rb", "9e", 0.5, 0, 0], ["Ac", "9d", 0.5, 0, 0.5], ["Pu", "3b", 0, 0, 0.5], ["S", "6c", 0, 0, 0.2365], ["S", "18h", 0.1603, 0.8397, 0.5674]], "relaxed_in": "r²SCAN+rVV10", "starting_structure": "a calculated one from the Alexandria database"}, "values": {"filled_shells": {"Rb 4p": {"electrons_per_atom": 6.0, "centre_eV": -11.16, "lower_mark_eV": -11.8, "upper_mark_eV": -10.8}, "Ac 6d": {"electrons_per_atom": 1.7, "centre_eV": null, "lower_mark_eV": null, "upper_mark_eV": -2.0}, "Ac 5f": {"electrons_per_atom": 0.5, "centre_eV": -2.98, "lower_mark_eV": -11.0, "upper_mark_eV": -1.6}, "Pu 6d": {"electrons_per_atom": 1.9, "centre_eV": null, "lower_mark_eV": null, "upper_mark_eV": -2.1}, "Pu 5f": {"electrons_per_atom": 5.3, "centre_eV": -0.59, "lower_mark_eV": -2.0, "upper_mark_eV": 0.0}, "S 3p": {"electrons_per_atom": 4.8, "centre_eV": -2.31, "lower_mark_eV": -3.3, "upper_mark_eV": -1.6}}, "shares_within_0.3_eV_of_the_valence_band_top_percent": {"Pu 5f": 93, "S 3p": 5, "Ac 6d": 1, "the rest": 1}, "shares_within_0.3_eV_of_the_conduction_band_bottom_percent": {"Pu 5f": 89, "S 3p": 6, "Ac 6d": 2, "Ac 5f": 1, "the rest": 2}, "shares_of_the_highest_filled_state_percent": {"Pu 5f": 96, "S 3p": 3}, "shares_of_the_lowest_empty_state_percent": {"Pu 5f": 91, "Ac 6d": 5, "S 3p": 2, "the rest": 2}, "other_spins_edge_below_the_valence_band_top_eV": 1.49, "other_spins_edge_above_the_conduction_band_bottom_eV": 0.7, "top_and_bottom_have_opposite_spins": false}, "ground_state": {"method": "r²SCAN+rVV10", "program": "our DFT code", "energy_above_hull_meV_per_atom": 10, "magnetic_order": "ferromagnetic", "kind_of_order_is_decided_in_this_method": false}, "notes_on_the_results": {"notes": ["Part of Ac 6d lies far down, among the s bands, which pull its lower mark down to −12.2 eV, and can pull its centre too, which comes out at −4.19 eV, so neither is given as a value.", "Part of Pu 6d lies far down, among the s bands, which pull its lower mark down to −12.5 eV, and can pull its centre too, which comes out at −4.57 eV, so neither is given as a value.", "The highest energy at which Rb 4p holds most of the states is −10.59 eV, and the next band begins 6.65 eV above that.", "The remaining notes are on the crystal's structure and ground state.", "The ground state's moments on plutonium are the spins alone, without the orbital moments that spin–orbit coupling brings. The real moments on plutonium, and their order, may be quite different, or they may vanish.", "The magnetic order is undecided, since the lowest states are too close to rank with confidence."]}, "run_times": {"this_property": ["Our DFT code, r²SCAN+rVV10 single point with density of states (16 atoms, 4×4×4 k-mesh, 8×8×8 k-mesh for the density of states, spin-polarised): 4.7 min on 16 vCPUs (Intel Xeon)."]}}